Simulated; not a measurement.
{"formula": "ZrRuSb", "space_group": "F-43m", "property": "vacancy", "of": {"defect": "Zr vacancy", "charge": 0}, "method": {"name": "r²SCAN supercell, relaxed in a fixed cell", "program": "dft", "known_error": "In 25 pure metals the vacancy's energy was 0.3 eV from the measured one on average and up to 1.1 eV off; no alloy or metallic compound was checked, and of magnetic compounds only two oxides, whose O vacancies were 0.3 and 0.9 eV too high."}, "notes": ["It is in a supercell of 48 atoms that repeats every 10.9 Å.", "In the compound the chemical potential of Zr is at most its element's, and wherever it is lower, the vacancy costs less by as much.", "The values leave out spin–orbit coupling."], "values": {"formation_energy_with_its_atom_put_in_its_element_eV": 2.27, "the_same_with_no_atom_moved_eV": 3.24, "element_as": "ω-Zr (space group P6/mmm, lower in r²SCAN than its usual form)", "change_of_net_moment_muB": 0.0}, "structure": {"cell": {"a": 6.314}, "sites": [["Zr", "4a", 0, 0, 0], ["Ru", "4c", 0.25, 0.25, 0.25], ["Sb", "4b", 0.5, 0.5, 0.5]], "relaxed_in": "r²SCAN", "starting_structure": "a calculated one from the Materials Project"}, "ground_state": {"method": "r²SCAN", "program": "dft", "energy_above_hull_meV_per_atom": 60, "magnetic_order": "none"}, "notes_on_the_results": {"notes": ["Relaxing moves the nearest atoms: 4 Ru by 0.98 Å inwards; 6 Sb by 0.09 Å outwards. The distances that shorten by 0.4 Å or more, to under 3.6 Å, are 6 Ru–Ru from 4.46 to 2.87 Å.", "A learned potential (PET-OMat) gave DFT its first guess. It also pushed the atoms around this vacancy to look for other minima, and the lowest that it reached in that way led DFT to the same energy as another starting structure. From the undistorted crystal, DFT reached the same energy. The potential also relaxed nearby atoms of other elements into the empty site. Only its lowest result was a further starting structure for DFT, with one Ru moved in from 2.7 Å away. That gave no clearly lower form. Also relaxed: the same site from a starting structure with another element's atom in the empty site, 0.27 eV higher (its largest move is Ru's 2.75 Å and its shortest new contact is Ru–Ru at 2.49 Å). That comparison is only on the relaxation's coarser k-points."]}, "run_times": {"this_property": ["The learned potential PET-OMat, relaxations of a supercell with a vacancy (47 atoms, 1 defect position): 26 s on 16 vCPUs (Intel Xeon).", "r²SCAN relaxation in a fixed cell, 4 runs (3×3×3 k-mesh): from 14 s (48 atoms, 4 steps) to 2.1 min (47 atoms, 17 steps) on 16 vCPUs, summing to 3.2 min.", "r²SCAN single point, 7 runs (47 atoms): from 29 s to 1.9 min (both of those: 3×3×3 k-mesh, spin-polarised) on 16 vCPUs (Intel Xeon), summing to 6.7 min.", "r²SCAN single point, 3 runs: from 6 s (3 atoms, 432 k-points) to 70 s (47 atoms, 3×3×3 k-mesh) on 4 vCPUs (Intel Xeon), summing to 89 s.", "r²SCAN relaxation in a fixed cell (47 atoms, 3×3×3 k-mesh, 4 steps): 2.6 min on 4 vCPUs (Intel Xeon).", "r²SCAN single point, 2 runs (47 atoms, 3×3×3 k-mesh, spin-polarised): 8.2 to 9.7 min each on 4 vCPUs (Intel Xeon).", "Together these used 4.2 vCPU-hours.", "Its runs, timed or not, include those on the perfect crystal, but not any shared ones behind its element's energy.", "Besides those, the learned potential PET-OMat, relaxations with an atom of another element moved into the empty site: 4 min on 16 vCPUs (AMD EPYC), for 64 vacancies at once."]}}